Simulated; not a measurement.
{"formula": "AlSiP", "space_group": "R3m", "property": "Seebeck coefficient against doping and temperature", "of": {"carriers": "holes"}, "method": {"name": "Boltzmann equation at a constant relaxation time, on r²SCAN's bands with spin–orbit coupling", "program": "The DFT code and BoltzTraP2 26.3.1", "known_error": "In our only tests with gaps over 1 eV in r²SCAN, on three oxides and TiCoSb, whose gaps reach 2.2 eV, it fell short of all 14 measured coefficients, typically by a third. Our checks add no k-points between the lines that a note describes, so a value can occasionally be off by several times what they show, above all where many bands cross near an edge, as in a supercell."}, "notes": ["Each mass is that of one parabolic band with as many holes and the same conductivity or Seebeck coefficient.", "The values without an axis are for grains of all orientations side by side.", "While one sign of carrier conducts, the coefficient depends on how the relaxation time changes with energy, and not on its length. The second set of values has scattering in proportion to the density of states, which in doped crystals missed measurements by more, nearly always falling short, and sometimes had the wrong sign.", "The highest power factor is sought among the dopings of 10¹⁷ to 10²¹ per cm³ that give the coefficient the carriers' own sign, and leave the Fermi level within 0.5 eV of the gap.", "Doping only moves the Fermi level in the static crystal's bands, which is crude at 10²¹ per cm³. Phonon drag and polarons are left out, and whether the crystal can be so doped or so heated isn't calculated.", "The remaining notes are on the crystal's structure and ground state.", "The gap in r²SCAN is typically 20 to 30% too narrow, by our tests."], "values": {"net_doping_per_cm3": [1e+18, 1e+19, 1e+20, 1e+21], "seebeck_coefficient_microvolt_per_K": {"300 K": [496, 304, 135, 30], "600 K": [595, 397, 207, 62], "900 K": [643, 448, 254, 92]}, "seebeck_coefficient_with_scattering_by_density_of_states_microvolt_per_K": {"300 K": [405, 221, 89, 11], "600 K": [528, 333, 158, 32], "900 K": [588, 392, 204, 53]}, "seebeck_coefficient_by_axis_microvolt_per_K": {"a": {"300 K": [498, 306, 138, 26], "600 K": [597, 400, 209, 55], "900 K": [642, 447, 252, 83]}, "c": {"300 K": [474, 280, 106, 81], "600 K": [570, 373, 189, 127], "900 K": [656, 461, 277, 160]}}, "conductivity_over_relaxation_time_1e18_per_ohm_m_s": {"300 K": [0.046, 0.46, 4.6, 37], "600 K": [0.044, 0.44, 4.4, 37], "900 K": [0.042, 0.42, 4.1, 36]}, "conductivity_over_relaxation_time_by_axis_1e18_per_ohm_m_s": {"a": {"300 K": [0.061, 0.61, 6.2, 51], "600 K": [0.06, 0.6, 6.0, 49], "900 K": [0.058, 0.58, 5.7, 47]}, "c": {"300 K": [0.016, 0.15, 1.3, 9.4], "600 K": [0.012, 0.12, 1.1, 11], "900 K": [0.011, 0.11, 1.1, 13]}}, "undoped_seebeck_coefficient_microvolt_per_K": {"600 K": -384, "900 K": -278}, "undoped_seebeck_coefficient_with_scattering_by_density_of_states_microvolt_per_K": {"600 K": 105, "900 K": 23}, "undoped_seebeck_coefficient_by_axis_microvolt_per_K": {"a": {"600 K": -387, "900 K": -286}, "c": {"600 K": -357, "900 K": -188}}, "undoped_conductivity_over_relaxation_time_1e18_per_ohm_m_s": {"600 K": 2.3e-05, "900 K": 0.0035}, "undoped_conductivity_over_relaxation_time_by_axis_1e18_per_ohm_m_s": {"a": {"600 K": 3.1e-05, "900 K": 0.0048}, "c": {"600 K": 6.3e-06, "900 K": 0.00084}}, "undoped_carriers_of_each_sign_per_cm3": {"600 K": 190000000000000.0, "900 K": 3.1e+16}, "fermi_level_below_the_valence_band_top_eV": {"300 K": [-0.07, -0.01, 0.08, 0.32], "600 K": [-0.21, -0.09, 0.05, 0.32], "900 K": [-0.38, -0.2, 0.0, 0.3]}, "conductivity_mass_in_electron_masses": {"300 K": [0.62, 0.62, 0.62, 0.76], "600 K": [0.64, 0.64, 0.64, 0.77], "900 K": [0.67, 0.67, 0.68, 0.79]}, "seebeck_mass_in_electron_masses": {"300 K": [1.0, 1.0, 1.1, 1.0], "600 K": [1.1, 1.1, 1.1, 1.1], "900 K": [1.1, 1.1, 1.1, 1.1]}, "highest_power_factor_over_relaxation_time_1e10_W_per_m_K2_s": {"300 K": 8.4, "600 K": 21, "900 K": 34}, "doping_at_that_power_factor_per_cm3": {"300 K": 1e+20, "600 K": 2e+20, "900 K": 4e+20}, "seebeck_coefficient_at_that_power_factor_microvolt_per_K": {"300 K": 126, "600 K": 150, "900 K": 153}, "gap_of_these_bands_eV": 1.36}, "structure": {"cell": {"a": 3.856, "c": 28.693}, "sites": [["Al", "3a", 0, 0, 0], ["Al", "3a", 0, 0, 0.4445], ["Si", "3a", 0, 0, 0.2194], ["Si", "3a", 0, 0, 0.9133], ["P", "3a", 0, 0, 0.1397], ["P", "3a", 0, 0, 0.3623]], "relaxed_in": "r²SCAN", "starting_structure": "a calculated one from the Alexandria database"}, "ground_state": {"method": "r²SCAN", "program": "dft", "energy_above_hull_meV_per_atom": 61, "magnetic_order": "none"}, "notes_on_the_results": {"notes": ["The bands have a gap of 1.36 eV, against a gap of 1.38 eV without spin–orbit coupling.", "Within 0.3 eV of their top, the valence bands have maxima at Γ (one valley), at Γ (one valley, 0.03 eV lower) and at Γ (one valley, 0.29 eV lower).", "The sums count the calculated bands' states within 1.2 eV of the band edges, with BoltzTraP2's limit on the Fermi function's argument (fd._FD_XMAX) set to 60. For the second set, our script finds the mean squared velocity at each energy in bins of 0.005 meV, on up to eight randomly shifted k-meshes.", "BoltzTraP2 interpolated the bands from 705 k-points that symmetry leaves distinct, and misses further points near the edges by about 1 meV. The crystal's lattice planes lie up to 9.6 Å apart, so each k-point near a band edge was put on a line of 12 across the zone, at right angles to those planes. As a check, the sums were repeated with lines of half as many, and with a Fourier series that is smoother from one line to the next, each time with other random shifts. That changes the given tables of Seebeck coefficients and conductivities by 3% or less, with a coefficient's size taken as at least 86 μV/K and at most 500.", "The undoped values hang on the gap, and the coefficient above all on the assumption that electrons and holes have the same relaxation time. At 600 and 900 K the two sets disagree even in its sign, so the bands alone don't settle it. At 600 and 900 K they hold only for a perfect crystal, since a real one's defects can outnumber so few carriers. At 300 K so few carriers cross the gap that they aren't given."]}, "run_times": {"this_property": ["r²SCAN+SOC single point with band energies, 3 runs (6 atoms, 100 k-points): from 7 s (bands at 49 k-points) to 15 s (bands at 234 k-points) on 16 vCPUs (AMD EPYC), summing to 35 s.", "r²SCAN+SOC single point with band energies, 2 runs (6 atoms, 100 k-points, bands at 160 k-points): 29 to 30 s each on 4 vCPUs (Intel Xeon).", "BoltzTraP2, band interpolation and Boltzmann transport, 3 runs (6 atoms, 16 bands): from 20 s to 22 s (both of those: 705 irreducible k-points) on 4 vCPUs (Intel Xeon), summing to 63 s.", "BoltzTraP2, band interpolation and search for valleys (6 atoms, 16 bands, 391 irreducible k-points): 7 s on 4 vCPUs (AMD EPYC).", "Together these used 18 vCPU-minutes."]}}